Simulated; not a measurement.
{"material": "amorphous Hf₅₂Al₃₈Lu₁₀ oxide", "family": "amorphous high-κ oxides", "design": {"base": "Hf", "second": "Al", "second_percent": 38, "third": "Lu", "third_percent": 10, "fourth": null, "fourth_percent": 0, "nitrogen": 0}, "nominal_atomic_percent": {"Al": 13.77, "Hf": 18.84, "Lu": 3.62, "O": 63.77}, "method": "One cell of this glass, which learned potentials quenched from the melt and DFT then relaxed. One cell's values scatter about the glass's. Springs kept the hot anions from pairing. So fast a quench leaves more disorder than a real glass has, and the composition may really crystallise or unmix. VASP then calculated the cells in r²SCAN+rVV10 at one k-point, without spin. A cell counts as relaxed if no force is over 0.15 eV/Å. A learned potential proposes how the ions follow a strain or a field, and directions in which it slides are pinned. That can leave one cell's modulus a fifth too high. The moduli are Voigt's averages, an upper bound. Neighbours are counted within 1.32 times the cation's usual distance to its three nearest anions, and their means are over the cations. The mean bond length averages each kind of bond's median. The formation energy is from the elements' crystals and molecules, whose runs had their own cutoff and k-meshes, with no correction. The electrons' responses are plain r²SCAN's. The spectrum is of independent electrons on a finer mesh, with the empty bands raised by HSE06's shift. Tauc's line is fitted where α is 30,000 to 200,000 per cm, and no gap is given where it ends well below the cells' lowest transitions. The index is at 633 nm, from ε∞ in a finite field, with that spectrum's dispersion.", "check_against_measurements": {"summary": "Against measurements on dense films and bulk glasses of oxides and oxynitrides, this method's mean error, and its root-mean-square error in a change, were: density 1% low and 5% (45 cases); Young's modulus 18% low and 21% (29 cases); index 1% high and 3% (34 cases); dielectric constant κ 3% low and 37% (76 cases); Tauc gap 13% low and 23% (31 cases, and 1 with no value). Over amorphous materials of all sorts, they were 1% high and 2% for 50 bond lengths, and 1% high and 13% for 53 coordination numbers. No formation energy or thermal conductivity was compared.", "properties": {"density": {"bar": "met", "least_change_taken_as_resolved": "12%"}, "Young's modulus": {"bar": "missed, with an error in a change of 21% (23% among films), against a bar of 11% and 64% for predicting no change", "least_change_taken_as_resolved": "26%"}, "refractive index": {"bar": "missed, with an error in a change of 4.1% among films, against a bar of 3.5% and 19% for predicting no change", "least_change_taken_as_resolved": "7%"}, "dielectric constant κ": {"bar": "missed, with an error in a change of 37% (45% among films), against a bar of 15% and 90% for predicting no change", "least_change_taken_as_resolved": "57%"}, "Tauc gap": {"bar": "missed, with an error in a change of 23%, against a bar of 9% and 39% for predicting no change", "least_change_taken_as_resolved": "26%"}, "mean bond length": {"bar": "missed, with an error in a change of 2.7% among films, against a bar of 2% and 22% for predicting no change", "least_change_taken_as_resolved": "4%"}, "mean coordination number": {"bar": "missed, with an error in a change of 13% (15% among films), against a bar of 10% and 69% for predicting no change", "least_change_taken_as_resolved": "17%"}}}, "atoms_in_the_cell": {"Al": 15, "Hf": 19, "Lu": 3, "O": 65}, "density_g_per_cm3": 7.3, "youngs_modulus_gpa": 136.379, "mean_coordination": 5.568, "mean_bond_length_angstrom": 2.023, "formation_energy_ev_per_atom": -3.534, "bulk_modulus_gpa": 118.593, "shear_modulus_gpa": 52.119, "failures": [], "structure_from_the_learned_potential": {"cubic_cell_side_angstrom": 10.693, "positions_angstrom": {"Al": [[2.59, 4.457, 4.499], [5.345, 8.614, 1.738], [9.282, 10.263, 9.37], [8.984, 9.076, 5.842], [3.406, 7.814, 10.34], [8.24, 9.106, 1.301], [1.32, 9.821, 0.609], [1.93, 2.791, 8.317], [9.697, 3.686, 7.391], [9.282, 7.093, 3.537], [4.45, 2.037, 4.244], [6.657, 9.975, 7.871], [1.598, 7.822, 2.419], [4.031, 10.509, 9.913], [6.927, 5.157, 3.607]], "Hf": [[4.433, 8.187, 7.609], [7.247, 7.248, 9.938], [10.092, 5.885, 9.318], [2.58, 9.829, 5.114], [7.447, 6.43, 6.547], [1.177, 9.225, 8.08], [1.188, 2.203, 3.437], [4.717, 1.614, 7.23], [7.187, 2.685, 5.655], [3.301, 2.201, 0.635], [4.241, 6.896, 4.472], [10.408, 0.884, 6.306], [6.222, 10.21, 4.835], [0.686, 5.084, 1.914], [1.906, 6.045, 7.387], [10.541, 2.443, 0.305], [4.266, 5.363, 1.612], [7.868, 4.654, 0.973], [9.861, 10.481, 3.202]], "Lu": [[6.34, 1.243, 1.792], [4.785, 4.927, 8.989], [7.644, 2.265, 9.217]], "O": [[8.273, 10.378, 4.756], [4.047, 3.989, 0.116], [4.282, 2.089, 2.439], [4.191, 0.481, 5.281], [9.756, 9.888, 7.505], [7.245, 8.882, 6.513], [2.58, 0.312, 0.336], [3.192, 1.586, 8.454], [6.73, 5.259, 10.012], [6.099, 8.443, 8.806], [5.512, 6.41, 7.304], [0.589, 9.39, 2.159], [8.087, 4.512, 6.62], [1.899, 0.381, 3.796], [2.804, 2.728, 4.657], [1.571, 0.043, 6.734], [6.264, 6.278, 4.781], [8.88, 6.262, 0.185], [0.193, 6.801, 2.908], [8.937, 7.332, 5.297], [1.756, 3.199, 1.726], [8.259, 0.104, 1.8], [7.437, 2.71, 0.582], [5.821, 2.946, 8.244], [6.272, 1.429, 4.046], [8.74, 8.861, 10.326], [4.617, 6.577, 0.066], [2.651, 8.233, 3.833], [2.425, 6.098, 2.074], [2.041, 8.172, 0.682], [0.945, 4.27, 3.879], [0.776, 5.401, 10.612], [8.796, 2.125, 6.934], [7.595, 0.134, 9.006], [5.72, 9.871, 2.895], [2.694, 5.86, 5.555], [7.593, 3.642, 4.077], [4.707, 8.66, 5.562], [8.417, 6.832, 8.278], [4.791, 7.221, 2.618], [9.742, 3.892, 1.462], [6.525, 0.724, 6.581], [6.157, 4.759, 2.068], [1.517, 2.673, 10.001], [4.877, 10.369, 8.106], [8.32, 5.847, 2.814], [10.215, 1.6, 4.449], [4.492, 9.151, 0.326], [5.161, 2.959, 5.698], [0.532, 2.529, 7.239], [0.392, 9.925, 9.798], [3.357, 6.761, 8.699], [8.912, 8.624, 2.836], [4.087, 4.946, 3.698], [2.792, 4.295, 7.933], [9.334, 3.875, 9.189], [6.86, 8.063, 1.094], [0.085, 1.21, 1.874], [0.608, 7.349, 8.44], [2.436, 8.214, 6.7], [0.1, 5.112, 7.413], [5.0, 1.143, 10.683], [10.586, 9.652, 5.071], [2.998, 9.165, 9.075], [9.571, 1.278, 9.8]]}}, "structure_relaxed_by_dft": {"cubic_cell_side_angstrom": 10.684, "positions_angstrom": {"Al": [[2.602, 4.449, 4.515], [5.347, 8.624, 1.736], [9.258, 10.232, 9.37], [9.002, 9.062, 5.842], [3.439, 7.819, 10.318], [8.27, 9.054, 1.311], [1.329, 9.822, 0.612], [1.924, 2.783, 8.308], [9.676, 3.689, 7.395], [9.31, 7.068, 3.557], [4.43, 2.024, 4.22], [6.647, 9.954, 7.861], [1.615, 7.814, 2.397], [4.037, 10.519, 9.888], [6.937, 5.148, 3.632]], "Hf": [[4.416, 8.185, 7.591], [7.14, 7.195, 9.969], [10.045, 5.911, 9.31], [2.498, 9.821, 5.099], [7.441, 6.453, 6.554], [1.17, 9.223, 8.085], [1.156, 2.229, 3.428], [4.668, 1.577, 7.171], [7.142, 2.703, 5.708], [3.3, 2.219, 0.607], [4.234, 6.896, 4.463], [10.37, 0.887, 6.319], [6.229, 10.192, 4.83], [0.72, 5.085, 1.888], [1.886, 6.049, 7.388], [10.512, 2.451, 0.28], [4.301, 5.386, 1.584], [7.885, 4.637, 1.004], [9.875, 10.48, 3.2]], "Lu": [[6.35, 1.232, 1.797], [4.79, 4.885, 8.924], [7.62, 2.266, 9.223]], "O": [[8.298, 10.38, 4.782], [4.046, 4.01, 0.096], [4.274, 2.093, 2.42], [4.15, 0.476, 5.272], [9.74, 9.867, 7.505], [7.249, 8.86, 6.5], [2.583, 0.326, 0.323], [3.209, 1.591, 8.494], [6.733, 5.163, 10.001], [6.087, 8.439, 8.786], [5.499, 6.409, 7.308], [0.598, 9.375, 2.153], [8.076, 4.524, 6.632], [1.852, 0.39, 3.775], [2.79, 2.714, 4.646], [1.558, 0.066, 6.75], [6.257, 6.276, 4.785], [8.83, 6.263, 0.199], [0.221, 6.79, 2.898], [8.971, 7.315, 5.317], [1.762, 3.204, 1.711], [8.267, 0.07, 1.802], [7.486, 2.687, 0.623], [5.833, 2.927, 8.133], [6.253, 1.417, 4.056], [8.709, 8.826, 10.31], [4.727, 6.609, 0.018], [2.635, 8.221, 3.83], [2.454, 6.11, 2.007], [2.075, 8.185, 0.676], [0.961, 4.283, 3.875], [0.765, 5.407, 10.576], [8.768, 2.124, 6.961], [7.579, 0.128, 8.995], [5.722, 9.87, 2.894], [2.72, 5.852, 5.571], [7.577, 3.627, 4.107], [4.713, 8.648, 5.557], [8.352, 6.826, 8.308], [4.776, 7.233, 2.605], [9.76, 3.903, 1.47], [6.499, 0.711, 6.568], [6.164, 4.776, 2.089], [1.507, 2.68, 9.987], [4.86, 10.348, 8.074], [8.339, 5.825, 2.844], [10.201, 1.597, 4.461], [4.514, 9.165, 0.314], [5.115, 2.959, 5.663], [0.517, 2.53, 7.244], [0.382, 9.897, 9.807], [3.333, 6.752, 8.706], [8.928, 8.604, 2.867], [4.061, 4.959, 3.663], [2.777, 4.282, 7.908], [9.335, 3.869, 9.201], [6.864, 8.042, 1.133], [0.074, 1.226, 1.865], [0.585, 7.349, 8.425], [2.41, 8.21, 6.694], [0.079, 5.115, 7.411], [5.02, 1.161, 10.65], [10.619, 9.639, 5.08], [3.0, 9.163, 9.062], [9.572, 1.261, 9.762]]}}, "run_times": ["melt and quench on the learned potential PET-MAD-S 1.6 (with VASP's single points, to correct its pressure), 6 runs (97 to 102 atoms): 8,352 to 9,104 s each on 4 vCPUs (AMD EPYC).", "r²SCAN+rVV10 relaxation in VASP, 6 runs (97 to 102 atoms): 566 to 1,826 s each on 16 vCPUs (AMD EPYC, Intel Xeon).", "r²SCAN response to a field in VASP, 4 runs (97 to 102 atoms): 1,646 to 2,891 s each on 16 vCPUs (AMD EPYC).", "r²SCAN+rVV10 force constants in VASP, 4 runs (97 to 102 atoms): 819 to 982 s each on 16 vCPUs (AMD EPYC, Intel Xeon).", "r²SCAN+rVV10 elastic constants in VASP, 6 runs (97 to 102 atoms): 1,143 to 2,113 s each on 16 vCPUs (AMD EPYC).", "HSE06 levels in VASP, 4 runs (97 to 102 atoms): 305 to 455 s each on 16 vCPUs (AMD EPYC).", "r²SCAN optical spectrum in VASP, 4 runs (97 to 102 atoms): 741 to 1,181 s each on 16 vCPUs (AMD EPYC, Intel Xeon)."]}